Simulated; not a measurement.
{"formula": "As2SeS2", "space_group": "R-3m", "property": "Seebeck coefficient against doping and temperature", "of": {"carriers": "holes"}, "method": {"name": "Boltzmann equation at a constant relaxation time, on HSE06's bands with spin–orbit coupling, as our own script fitted them to its levels and r²SCAN's", "program": "The DFT code and BoltzTraP2 26.3.1", "known_error": "In our tests on 16 doped crystals with gaps under 1 eV in r²SCAN, it missed 66 measured coefficients by 20 μV/K in the median, and nine in ten by under 70. Our checks add no k-points between the lines that a note describes, so a value can occasionally be off by several times what they show, above all where many bands cross near an edge, as in a supercell."}, "notes": ["Each mass is that of one parabolic band with as many holes and the same conductivity or Seebeck coefficient. Those are of the holes alone, and count the undoped crystal's own among them.", "The values without an axis are for grains of all orientations side by side.", "While one sign of carrier conducts, the coefficient depends on how the relaxation time changes with energy, and not on its length. The second set of values has scattering in proportion to the density of states, which in doped crystals missed measurements by more, nearly always falling short, and sometimes had the wrong sign.", "Doping only moves the Fermi level in the static crystal's bands, which is crude at 10²¹ per cm³. Phonon drag and polarons are left out, and whether the crystal can be so doped or so heated isn't calculated."], "caution": "Some of these results are doubtful; see the notes after them.", "values": {"net_doping_per_cm3": [1e+18, 1e+19, 1e+20, 1e+21], "seebeck_coefficient_microvolt_per_K": {"300 K": [604, 406, 217, 82], "600 K": [704, 506, 310, 134], "900 K": [694, 556, 360, 172]}, "seebeck_coefficient_with_scattering_by_density_of_states_microvolt_per_K": {"300 K": [548, 350, 160, 35], "600 K": [641, 443, 249, 93], "900 K": [415, 501, 309, 136]}, "seebeck_coefficient_by_axis_microvolt_per_K": {"a": {"300 K": [608, 411, 221, 89], "600 K": [713, 515, 320, 144], "900 K": [688, 567, 371, 183]}, "c": {"300 K": [596, 399, 208, 66], "600 K": [683, 485, 289, 108], "900 K": [713, 529, 331, 141]}}, "conductivity_over_relaxation_time_1e18_per_ohm_m_s": {"300 K": [0.05, 0.5, 4.8, 38], "600 K": [0.041, 0.41, 4.0, 35], "900 K": [0.037, 0.35, 3.5, 31]}, "conductivity_over_relaxation_time_by_axis_1e18_per_ohm_m_s": {"a": {"300 K": [0.049, 0.49, 4.8, 40], "600 K": [0.042, 0.42, 4.2, 38], "900 K": [0.041, 0.38, 3.8, 35]}, "c": {"300 K": [0.052, 0.51, 4.9, 34], "600 K": [0.038, 0.38, 3.7, 28], "900 K": [0.03, 0.29, 2.8, 23]}}, "undoped_seebeck_coefficient_microvolt_per_K": {"600 K": -280, "900 K": -172}, "undoped_seebeck_coefficient_with_scattering_by_density_of_states_microvolt_per_K": {"600 K": -868, "900 K": -554}, "undoped_seebeck_coefficient_by_axis_microvolt_per_K": {"a": {"600 K": -446, "900 K": -268}, "c": {"600 K": 863, "900 K": 438}}, "undoped_conductivity_over_relaxation_time_1e18_per_ohm_m_s": {"600 K": 0.00018, "900 K": 0.014}, "undoped_conductivity_over_relaxation_time_by_axis_1e18_per_ohm_m_s": {"a": {"600 K": 0.00024, "900 K": 0.018}, "c": {"600 K": 7e-05, "900 K": 0.0057}}, "undoped_carriers_of_each_sign_per_cm3": {"600 K": 1600000000000000.0, "900 K": 1.5e+17}, "fermi_level_below_the_valence_band_top_eV": {"300 K": [-0.12, -0.06, 0.01, 0.12], "600 K": [-0.3, -0.18, -0.06, 0.1], "900 K": [-0.5, -0.32, -0.14, 0.07]}, "conductivity_mass_in_electron_masses": {"300 K": [0.57, 0.57, 0.58, 0.74], "600 K": [0.69, 0.69, 0.7, 0.82], "900 K": [0.8, 0.8, 0.81, 0.9]}, "seebeck_mass_in_electron_masses": {"300 K": [2.4, 2.4, 2.4, 2.9], "600 K": [2.5, 2.6, 2.6, 2.6], "900 K": [2.5, 2.5, 2.5, 2.5]}, "highest_power_factor_over_relaxation_time_1e10_W_per_m_K2_s": {"300 K": 27, "600 K": 64, "900 K": 93}, "doping_at_that_power_factor_per_cm3": {"300 K": 5e+20, "600 K": 7e+20, "900 K": 1e+21}, "seebeck_coefficient_at_that_power_factor_microvolt_per_K": {"300 K": 117, "600 K": 158, "900 K": 172}, "gap_of_these_bands_eV": 1.16}, "structure": {"cell": {"a": 3.665, "c": 27.463}, "sites": [["As", "6c", 0, 0, 0.3988], ["Se", "3a", 0, 0, 0], ["S", "6c", 0, 0, 0.2194]], "relaxed_in": "r²SCAN+rVV10", "starting_structure": "a calculated one from the Alexandria database"}, "ground_state": {"method": "r²SCAN+rVV10", "program": "dft", "energy_above_hull_meV_per_atom": 119, "magnetic_order": "none"}, "notes_on_the_results": {"notes": ["The bands are r²SCAN's, corrected by a fit to HSE06's own levels at 56 k-points. Near the edges the fit misses a point that is left out of it by about 3 meV, on average.", "The bands have a gap of 1.16 eV, against a gap of 0.84 eV in r²SCAN with spin–orbit coupling.", "Within 0.3 eV of their top, the valence bands have maxima at a point near k = (0.18, 0, 1.38) (6 valleys). Here k is in the reciprocal axes of the conventional cell. Valleys with a barrier of under 15 meV between them count as one. Where two bands cross, the interpolation can make the crossing look like a valley.", "The sums count the calculated bands' states within 1.2 eV of the band edges, with BoltzTraP2's limit on the Fermi function's argument (fd._FD_XMAX) set to 60. For the second set, our script finds the mean squared velocity at each energy in bins of 0.005 meV, on up to eight randomly shifted k-meshes.", "BoltzTraP2 interpolated the bands from 1,036 k-points that symmetry leaves distinct, and misses further points near the edges by about 1 meV. The crystal's lattice planes lie up to 9.2 Å apart, so each k-point near a band edge was put on a line of 12 across the zone, at right angles to those planes. As a check, the sums were repeated with lines of half as many, and with a Fourier series that is smoother from one line to the next, each time with other random shifts. That changes the given tables of Seebeck coefficients and conductivities by 5% or less, with a coefficient's size taken as at least 86 μV/K and at most 500.", "The undoped crystal's own electrons and holes change the coefficient by 10 μV/K or more up to 10¹⁸ per cm³ at 900 K, and the second set's often at heavier doping and lower temperature too. Those values hang on the gap, and on giving electrons and holes the same relaxation time.", "The undoped values hang on the gap, and the coefficient above all on the assumption that electrons and holes have the same relaxation time. At 600 K they hold only for a perfect crystal, since a real one's defects can outnumber so few carriers. At 300 K so few carriers cross the gap that they aren't given.", "The highest power factor is sought among the dopings of 10¹⁷ to 10²¹ per cm³ that give the coefficient the carriers' own sign, and leave the Fermi level within 0.5 eV of the gap. At 900 K it is still rising at one of those limits.", "The remaining notes are on the crystal's structure and ground state.", "The crystal lies 119 meV per atom above another structure of this formula, one from our own calculations in space group P2_1/c.", "At its size, the gap in r²SCAN+rVV10 is typically 20 to 40% too narrow, by our tests, and can be under half the real one."]}, "run_times": {"this_property": ["r²SCAN single point, 2 runs (5 atoms): 5 s (100 k-points) and 8 s (432 k-points) on 4 vCPUs (AMD EPYC).", "r²SCAN single point with band energies, 4 runs (5 atoms, 338 k-points): from 6 s (bands at 24 k-points) to 12 s (bands at 127 k-points) on 4 vCPUs (AMD EPYC), summing to 34 s.", "r²SCAN+SOC single point with band energies, 4 runs (5 atoms, 242 k-points): from 6 s (bands at 49 k-points) to 22 s (bands at 130 k-points) on 16 vCPUs, summing to 59 s.", "r²SCAN+SOC single point with band energies, 2 runs (5 atoms, 242 k-points): 18 s (bands at 7 k-points) and 25 s (bands at 10 k-points) on 4 vCPUs (Intel Xeon).", "Gaussian-process model of a hybrid's correction to the bands, 3 runs: 1 to 2 s each on 4 vCPUs (AMD EPYC), summing to 4 s.", "HSE06+SOC single point with band energies, 2 runs (5 atoms, 64 k-points, light settings): 1.7 min (bands at 20 k-points) and 1.9 min (bands at 26 k-points) on 16 vCPUs (Intel Xeon).", "r²SCAN+SOC single point with band energies, 3 runs (5 atoms, 242 k-points): from 22 s (bands at 195 k-points) to 33 s (bands at 196 k-points) on 16 vCPUs (Intel Xeon), summing to 83 s.", "BoltzTraP2, band interpolation and Boltzmann transport, 3 runs (5 atoms, 6 bands): from 13 s (865 irreducible k-points) to 17 s (1,036 irreducible k-points) on 4 vCPUs (AMD EPYC), summing to 44 s.", "BoltzTraP2, band interpolation and search for valleys (5 atoms, 6 bands, 455 irreducible k-points): 6 s on 4 vCPUs (AMD EPYC).", "Together these used 1.7 vCPU-hours."]}}